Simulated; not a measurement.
{"formula": "GaS", "space_group": "P6_3/mmc", "property": "point defect", "of": {"defect": "P on S's site"}, "method": {"name": "DD-RSH-CAM supercell at one k-point, with the atoms held where r²SCAN+rVV10 left them after a search in PBEsol, and corrected for its size", "program": "VASP 6.6.1, with our DFT code for the band gap and the permittivities, and pydefect 0.10.1 for the correction", "known_error": "Four deep acceptors' levels were 0.4 to 1.2 eV deeper than measured."}, "notes": ["Charges from +1 to −1 were calculated, in a supercell of 56 atoms whose images lie 9.5 Å apart. There, at one mean-value k-point, away from Γ, VASP relaxed seven defect structures with PBEsol, and then, with r²SCAN+rVV10, the best at each charge that the defect held. A relaxation stops, often at its first step in the second functional, once it is predicted to gain under 4 meV more in the first or 8 meV in the second, and that gain is counted. One that runs out of steps may have up to 50 meV left. The size correction (after Kumagai and Oba) uses a static permittivity of 5.4 to 9.5 by axis.", "Only the nearest neighbours are listed, so longer bonds may be left out.", "The remaining notes are on the crystal's structure and ground state.", "The gap in r²SCAN+rVV10 is typically 20 to 30% too narrow, by our tests."], "structure": {"cell": {"a": 3.581, "c": 15.507}, "sites": [["Ga", "4e", 0, 0, 0.1714], ["S", "4f", "1/3", "2/3", 0.1024]], "relaxed_in": "r²SCAN+rVV10", "starting_structure": "a calculated one from the Materials Project"}, "values": {"host_band_gap_eV": 2.78, "stable_charges": [0, -1], "transition_levels": [{"charges": "0/-1", "above_valence_band_eV": 0.84, "below_conduction_band_eV": 1.94}]}, "ground_state": {"method": "r²SCAN+rVV10", "program": "our DFT code", "energy_above_hull_meV_per_atom": 0, "magnetic_order": "none"}, "notes_on_the_results": {"notes": ["VASP then ran DD-RSH-CAM on two of the defect's structures and on the perfect cell, with the atoms held. Those are the states that were stable in r²SCAN or might become so, and the hybrid hasn't tested any other charge. The valence-band top is the perfect cell's highest level, moved by r²SCAN's step from its k-point to the true top, and the gap of 2.8 eV is DD-RSH-CAM's by our DFT code. DD-RSH-CAM's share of exact exchange falls from 100% at short range to 17% at long range, which is the inverse of the crystal's electronic permittivity, and is half way between at 0.4 Å.", "As the Fermi level rises through the gap, the defect's charge goes from 0 to −1. (0/−1) lies 0.84 eV above the valence-band top and 1.94 eV below the conduction-band bottom. No positive state was found to be stable in the gap.", "Counting from the valence-band top, the study from r²SCAN+rVV10's energies, in HSE06's gap of 2.4 eV, has (0/−1) at 0.53 eV. That puts (0/−1) 1.87 eV below HSE06's conduction-band bottom.", "At a charge of −1, it has 3 Ga at 2.31 Å, where S had 3 Ga at 2.33 Å. At a charge of 0, with one unpaired electron and 47% of the atoms' spin on one P, it has 3 Ga at 2.30 Å, where S had 3 Ga at 2.33 Å."]}, "run_times": {"this_property": ["Our DFT code, r²SCAN DFPT permittivity and Born charges with their ground state (8 atoms, 128 k-points, 128-point k-mesh for the density and further k-points of its own for the field's response): 19 s on 16 vCPUs (AMD EPYC).", "Our DFT code, RPA@r²SCAN dielectric matrix at one q-point with its ground state (8 atoms, 9 k-points, 718 empty bands, 150 eV screening cutoff): 8 s on 16 vCPUs (AMD EPYC).", "Our DFT code, DD-RSH-CAM single point (8 atoms, 98 k-points): 24 s on 16 vCPUs (AMD EPYC).", "Our DFT code, DD-RSH-CAM's screened stand-in single point with band energies, 2 runs (8 atoms, 98 k-points): 24 s (bands at 1 k-point) and 41 s (bands at 2 k-points) on 16 vCPUs (AMD EPYC).", "Our DFT code, r²SCAN single point, 2 runs (8 atoms): 4 s (98 k-points) and 6 s (363 k-points) on 4 vCPUs (Intel Xeon 6975P-C).", "Our DFT code, r²SCAN single point with band energies, 5 runs (8 atoms): from 4 s (98 k-points, bands at 17 k-points) to 8 s (98 k-points, bands at 15 k-points) on 4 vCPUs, summing to 27 s.", "Our DFT code, HSE06 single point with band energies, 2 runs (8 atoms, 98 k-points): 15 s (bands at 1 k-point) and 34 s (bands at 2 k-points) on 16 vCPUs.", "Our DFT code, r²SCAN DFPT Γ-point phonons, permittivity and Born charges with their ground state (8 atoms, 128 k-points, 128-point k-mesh for the density and further k-points of its own for the field's response): 15 s on 16 vCPUs (AMD EPYC).", "pydefect, finite-size charge corrections, 7 runs: 2 s each on 4 vCPUs, summing to 14 s.", "Its runs, timed or not, include those on the perfect crystal, and the semilocal search for the defect's structures."]}}